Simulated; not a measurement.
{"material": "amorphous Fe₅₇Co₂₁Ta₁₂Cr₁₀", "nominal_atomic_percent": {"Co": 21.0, "Cr": 10.0, "Fe": 57.0, "Ta": 12.0}, "how_its_cells_were_made": "The learned potential PET-OMat-S 1.0 cooled 4 melts of about 100 atoms (starting temperature 1800 to 1900 K) at 14 to 15 K/ps, with its pressure corrected to DFT's, to 45% of their starting temperature, and then to 300 K in a few ps. VASP, in r²SCAN at one k-point, with collinear spin from a ferromagnetic start, then relaxed each glass's atoms and volume at 0 K. So fast a quench leaves more disorder than a real glass has, and the composition may really crystallise or unmix.", "cell": "Number 4 of 4. One cell's values scatter about the glass's.", "atoms_in_the_cell": {"Co": 22, "Cr": 10, "Fe": 58, "Ta": 12}, "structure": {"method": "A learned potential's quench, relaxed in r²SCAN by VASP.", "cubic_cell_side_angstrom": 10.861, "positions_angstrom": {"Co": [[5.48, 8.06, 0.54], [6.49, 2.04, 6.6], [5.77, 4.3, 2.09], [3.25, 7.08, 0.45], [9.64, 7.9, 0.02], [8.95, 0.7, 1.25], [1.39, 5.35, 6.1], [2.47, 2.46, 10.05], [4.23, 0.85, 9.89], [8.17, 7.42, 3.43], [3.49, 5.26, 7.43], [7.5, 2.6, 1.77], [6.87, 7.99, 5.32], [6.08, 9.88, 9.6], [0.84, 6.49, 0.04], [5.22, 10.46, 1.09], [3.58, 8.84, 1.96], [4.66, 8.44, 6.47], [4.3, 1.59, 5.58], [1.13, 5.96, 8.4], [9.83, 6.44, 9.13], [0.15, 3.09, 3.92]], "Cr": [[2.45, 7.57, 6.98], [10.05, 4.66, 7.3], [8.29, 4.54, 8.97], [2.38, 1.18, 7.53], [10.42, 8.3, 4.27], [8.47, 0.5, 9.56], [5.17, 5.66, 0.21], [6.58, 1.28, 0.08], [2.6, 3.28, 5.69], [8.66, 6.16, 5.46]], "Fe": [[0.06, 1.9, 8.84], [7.3, 4.34, 6.77], [5.76, 6.36, 6.67], [7.53, 0.07, 7.6], [10.17, 10.15, 10.28], [0.45, 0.9, 2.63], [7.33, 6.88, 9.99], [0.31, 4.91, 1.88], [1.62, 7.07, 2.35], [7.96, 6.72, 7.65], [9.04, 1.69, 3.45], [2.88, 4.78, 1.14], [0.35, 1.23, 0.25], [3.79, 5.93, 5.22], [2.8, 0.46, 1.21], [0.04, 2.38, 6.32], [4.14, 2.88, 8.08], [0.25, 8.49, 8.71], [10.58, 7.24, 6.72], [2.8, 1.85, 3.46], [8.89, 3.5, 5.22], [5.7, 4.87, 8.71], [8.93, 2.66, 10.29], [4.72, 3.26, 10.58], [5.04, 0.38, 7.66], [6.85, 0.43, 2.62], [1.73, 7.33, 4.71], [8.67, 8.84, 8.78], [8.33, 9.85, 3.77], [10.65, 5.72, 4.33], [3.33, 9.65, 8.15], [3.96, 8.26, 4.28], [6.57, 8.8, 7.61], [4.31, 6.4, 2.56], [7.05, 4.17, 0.11], [4.75, 1.98, 1.8], [7.12, 6.54, 1.55], [8.44, 0.94, 5.57], [10.4, 10.79, 4.7], [8.75, 2.32, 7.65], [4.3, 3.75, 3.74], [1.57, 0.92, 5.29], [3.71, 9.43, 10.48], [1.67, 2.79, 1.54], [5.06, 3.94, 6.08], [10.14, 9.66, 2.12], [2.32, 7.73, 9.38], [9.98, 2.91, 1.54], [8.76, 9.09, 6.15], [3.07, 5.06, 9.66], [1.04, 9.36, 6.18], [10.02, 7.03, 2.1], [9.17, 5.42, 0.37], [1.66, 3.65, 7.99], [3.41, 10.25, 5.73], [6.53, 2.43, 8.89], [4.41, 10.86, 3.39], [1.73, 10.8, 9.58]], "Ta": [[1.85, 9.83, 3.5], [1.24, 9.04, 0.64], [6.04, 8.68, 2.94], [4.81, 7.4, 8.97], [6.53, 2.6, 4.14], [8.58, 4.64, 2.85], [7.74, 9.39, 0.66], [6.13, 10.44, 5.35], [10.27, 10.8, 7.49], [6.19, 5.66, 4.21], [0.38, 4.08, 10.21], [2.11, 4.77, 3.61]]}}, "density": {"method": "The volume that VASP's r²SCAN gave after the learned potential's quench.", "known_error": "Against 31 measured amorphous metals it was 3% high on average, and its root-mean-square error in a change was 9%.", "g_per_cm3": 9.37}}